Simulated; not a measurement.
{"formula": "TaO2", "space_group": "P4_2/mnm", "property": "a calculation that gave no result", "of": {"calculation": "a core-hole calculation", "settings": {"element": "Ta"}}, "method": {"name": "a core-hole calculation, for the crystal as relaxed in r²SCAN", "program": "VASP 6.6.1"}, "notes": ["The remaining notes are on the crystal's structure and ground state.", "A real form can lie above another if it is made at high pressure or temperature. DFT can also misrank two forms, as r²SCAN puts rutile above anatase, and hcp Co above bcc."], "structure": {"cell": {"a": 4.963, "c": 2.852}, "sites": [["Ta", "2a", 0, 0, 0], ["O", "4f", 0.2849, 0.2849, 0]], "relaxed_in": "r²SCAN", "starting_structure": "a calculated one from the Materials Project"}, "ground_state": {"method": "r²SCAN", "program": "our DFT code", "energy_above_hull_meV_per_atom": 84, "magnetic_order": "none"}, "notes_on_the_results": {"notes": ["The electrons did not reach self-consistency.", "The remaining notes are on the crystal's structure and ground state.", "Another structure of this formula, in space group I4_1/a, lies 44 meV per atom below the crystal."]}, "run_times": {"this_calculation": ["VASP, r²SCAN ground state with its core levels (6 atoms, 1,176 k-points): 39 s on 16 vCPUs (AMD EPYC).", "VASP, r²SCAN ΔSCF core-level binding energy from a ground state and a core-hole run, with its SCF unconverged (48 atoms, 75 k-points): 81 min on 16 vCPUs (AMD EPYC).", "Together these used 22 vCPU-hours."]}}